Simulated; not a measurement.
{"formula": "LiHoSe2", "space_group": "R-3m", "property": "band gap under pressure", "method": {"name": "r²SCAN, from cells of slightly less and more volume with the shape and atoms relaxed, at 0 K", "program": "our DFT code", "known_error": "In our tests of r²SCAN on nine mostly stiff crystals without moments, the gap's dE/d ln V was on average 1.0 eV from the measured one and its dE/dP 7 meV per GPa, though a soft crystal's error per GPa can be many times that; none of those tests used our PAW files with 4f in the core."}, "notes": ["With 4f held in the core, the band edges are those of the other electrons, and the real crystal may have a 4f level between them.", "The remaining notes are on the crystal's structure and ground state.", "Ho is calculated as trivalent, with its 4f electrons held in the core, so their moment and levels are left out. Its PAW file is pslibrary's, regenerated with an added f projector that was set by agreement with VASP.", "The gap in r²SCAN is typically 20 to 30% too narrow, by our tests."], "caution": "The crystal's structure or ground state is in some doubt; see the notes after the results.", "structure": {"cell": {"a": 4.036, "c": 19.444}, "sites": [["Li", "3a", 0, 0, 0], ["Ho", "3b", 0, 0, 0.5], ["Se", "6c", 0, 0, 0.2501]], "relaxed_in": "r²SCAN", "starting_structure": "a calculated one from the Materials Project"}, "values": {"gap_slope_with_pressure_meV_per_GPa": -91.3, "gap_slope_with_log_volume_eV": 4.04, "least_direct_gap_slope_with_log_volume_eV": 2.17, "hydrostatic_bulk_modulus_GPa": 44.3}, "ground_state": {"method": "r²SCAN", "program": "our DFT code", "energy_above_hull_meV_per_atom": 0, "band_gap_eV": 1.99, "magnetic_order_without_4f_moments": "none"}, "notes_on_the_results": {"notes": ["With 2% less and more volume (steps of 0.02 in ln V), and the shape and atoms relaxed, the pressure changes by +0.93 and −0.84 GPa, which is a bulk modulus of 44.3 GPa. Each 1% of volume changes a by 0.26% and c by 0.47%.", "The r²SCAN gap changes by −83 meV when squeezed and by +79 meV when stretched, so dE/d ln V is 4.04 eV and dE/dP is −91.3 meV per GPa.", "The least direct gap changes by −45 meV when squeezed and by +42 meV when stretched, so its dE/d ln V is 2.17 eV and its dE/dP is −49.0 meV per GPa.", "The remaining notes are on the crystal's structure and ground state.", "Learned potentials relaxed some other structures of this formula and put them higher, and DFT didn't calculate them, so one may still be lower."]}, "run_times": {"this_property": ["Our DFT code, r²SCAN relaxation in a fixed cell, 5 runs (4 atoms, 500 k-points): from 8 s (1 step) to 13 s (2 steps) on 4 vCPUs (AMD EPYC), summing to 55 s.", "Our DFT code, r²SCAN single point with band energies, 3 runs (4 atoms, 108 k-points, bands at 40 k-points): 6 to 8 s each on 4 vCPUs (AMD EPYC), summing to 20 s.", "Together these used 5.0 vCPU-minutes."]}}